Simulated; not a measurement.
{"material": "amorphous SiO₂/largely crystalline HfO₂ with an oxide layer of 50% Ce and 50% Yb, at 3.6×10¹⁴ cations/cm²", "family": "thinner and thicker dipole layers between amorphous silica and largely crystalline hafnia", "design": {"dopant": "Ce", "codopant": "Yb", "share": 50, "cations": 4}, "added_cations_1e14_per_cm2": {"Ce": 1.81, "Yb": 1.81}, "method": "Learned potentials made this structure. NEP89 quenched the two films, and PET-MAD relaxed them, and then, with every mass set to 25 u, melted the middle of the stack at 5000 K, held it at 3200 K for 4.5 ps, cooled it to 1400 K in 9 ps and then to 100 K, and relaxed it. r²SCAN in VASP at 420 eV (PAW, Γ point, dipole correction) then relaxed it for up to 12 steps, towards 0.12 eV/Å. Atoms tagged 0 stayed where the potentials put them, and those tagged 2 moved as one body. A threshold shift is the vacuum step of a blank, which is the same stack with a layer of HfO₂, less this stack's. The learned potential is poor for open 4f shells, so it melted Lu in place of Yb, and only the DFT relaxation tells the two apart. There Yb is trivalent, with its 4f electrons held in the core, so their levels are left out of the gap. Our DFT code has no PAW file of Eu, Gd or Yb with 4f in the core, so VASP calculated these cells. The undoped ones are our DFT code's. The blank's layer has as many cations as this one. What HSE06 adds to the blank is taken from a blank with eight. No cell was tested for whether bonds still join the silica to the hafnia.", "check_against_measurements": "At this dose the method failed its check. With La, Al and Y, mean shifts from the blank were 0.165 V off, where predicting no shift gives 0.166, though the three came out in the measured order. From the stack with no layer, which wasn't the check's zero, they were 0.05 V off. The measured values were interpolated or scaled from other doses, and the other elements and quantities are unchecked at this one. No measured shift was compared for Ce. No measured shift was compared for Yb.", "limits": "There is no silicon channel, gate metal or fixed charge, and the layer was put at the interface by hand. The potentials have no explicit long-range electrostatics. PET-MAD's energies favour large dipoles more than r²SCAN's do, so it probably exaggerates differences between layers. The slab's free faces can set its gap. The melt's height is fixed by an assumed volume for each oxide, which the added thickness mostly repeats.", "note": "This is one small glass. Its step scatters from glass to glass by 0.6 to 1.2 V, depending on the layer, so only the mean of many is a prediction. A state's shares are of its weight inside VASP's PAW spheres, and another division would give other shares.", "zero_of_the_shifts": "The blank only adds HfO₂ to HfO₂, which should shift nothing, yet its vacuum step lies 0.21 ± 0.05 V from that of the stack with no layer, for an unknown cause. So the zero of these shifts is unsure by about that much, and those from the blank were mostly more negative than the measured ones.", "threshold_shift_of_all_cells_V": {"mean": -0.228, "standard_error": 0.074, "cells": 122, "mean_from_the_stack_with_no_layer": -0.015}, "r2SCAN": {"vacuum_step_hafnia_less_silica_eV": -2.752, "slab_gap_eV": 0.309, "highest_filled_state_shares": {"Si": 0.02, "O": 0.89, "Hf": 0.0, "Yb": 0.09, "Ce": 0.0}, "lowest_empty_state_shares": {"Si": 0.0, "O": 0.02, "Hf": 0.0, "Yb": 0.0, "Ce": 0.98}, "threshold_shift_V": 0.779, "largest_force_left_eV_per_angstrom": 0.213, "dopants": {"Ce": {"effective_coordination_number": 3.92, "oxygen_bond_angstrom": 2.166, "share_of_its_oxygens_on_Si": 0.67, "share_of_its_oxygens_on_Hf": 0.56}, "Yb": {"effective_coordination_number": 4.54, "oxygen_bond_angstrom": 2.132, "share_of_its_oxygens_on_Si": 0.88, "share_of_its_oxygens_on_Hf": 0.25}}, "Si_O_Si_bridges": 39, "oxygens_on_one_Si": 18, "O_O_bonds": 0}, "structure_from_the_learned_potentials": {"cell_angstrom": [10.5, 10.5, 28.0], "elements": "Si O O O O O Si Si Si O O Si O O O O Si O Si O O Si Si O O O Si O O Si O O Si Si O Si O Si O O Si Si Si O O O O O Si O O O O O O O O O Si O O O Si O Si O Si O O O Si O Hf Hf Hf O O O O O O O O O O O O Hf Hf Hf O O Hf Hf Hf O Hf Hf O Hf Hf O O O O O Hf O O O Hf Hf O Hf O O O Hf O Hf O O O O O O O O Hf O O O O O O Hf Hf Hf O Hf O O O O O O O Yb Ce O Ce O O O Yb", "tags": "11100010111010010101100000010100011110001100100101010010101101101001010122221122211221111112112221212121112211112111221221111222221221212221112211111111111", "positions_angstrom": [[10.289, 5.396, 13.282], [9.028, 5.444, 9.922], [4.503, 0.021, 9.812], [1.648, 9.165, 5.7], [3.771, 7.743, 5.322], [7.476, 1.032, 5.963], [4.588, 3.86, 12.531], [8.667, 5.42, 8.376], [4.709, 7.196, 15.312], [7.371, 10.107, 17.657], [6.61, 4.231, 10.275], [5.131, 8.196, 6.109], [0.498, 10.469, 12.889], [7.151, 5.95, 8.256], [3.136, 3.356, 7.265], [7.19, 7.654, 12.116], [9.757, 3.975, 6.353], [5.817, 4.887, 12.705], [4.71, 3.02, 7.237], [4.941, 2.625, 11.531], [1.832, 4.054, 9.68], [0.182, 9.459, 6.316], [2.316, 7.725, 6.018], [6.136, 0.165, 7.985], [9.752, 8.157, 5.978], [8.655, 4.036, 7.542], [6.038, 0.501, 6.425], [2.522, 10.026, 11.407], [9.465, 2.635, 5.548], [1.762, 3.734, 11.324], [4.958, 1.707, 6.299], [1.26, 6.576, 5.599], [10.224, 6.617, 6.163], [3.832, 9.374, 10.702], [4.537, 3.274, 14.096], [5.894, 2.86, 10.194], [4.918, 9.196, 11.944], [5.891, 5.716, 7.267], [1.317, 1.88, 8.567], [0.708, 3.971, 7.07], [6.117, 0.18, 9.557], [3.72, 2.987, 15.467], [0.189, 0.71, 8.725], [9.818, 6.382, 7.735], [7.096, 10.249, 12.98], [0.458, 9.828, 7.892], [9.933, 0.17, 5.6], [6.786, 1.504, 10.173], [9.016, 1.282, 6.316], [1.68, 2.098, 11.574], [6.062, 6.858, 6.093], [0.157, 0.35, 10.292], [9.345, 1.273, 7.937], [4.539, 5.926, 8.159], [3.62, 7.934, 9.949], [2.402, 7.455, 7.628], [10.374, 5.028, 14.901], [9.585, 5.311, 5.425], [1.183, 0.534, 11.554], [3.122, 4.339, 12.028], [4.741, 8.423, 7.68], [3.2, 6.668, 15.271], [7.527, 0.748, 14.252], [5.104, 2.772, 8.781], [6.638, 9.092, 11.894], [5.697, 9.625, 5.602], [1.774, 3.389, 8.136], [0.568, 4.417, 12.2], [5.662, 4.224, 6.667], [4.815, 2.808, 16.712], [3.788, 7.325, 8.435], [6.899, 9.495, 10.328], [4.394, 4.486, 22.238], [7.894, 9.739, 22.257], [6.143, 1.822, 21.142], [7.894, 0.707, 20.864], [0.521, 9.614, 16.608], [7.638, 2.301, 13.905], [6.145, 8.444, 22.626], [4.395, 3.233, 20.654], [7.897, 8.488, 20.671], [9.681, 9.756, 18.656], [3.127, 1.495, 15.306], [6.141, 5.634, 22.671], [6.14, 0.388, 22.678], [5.96, 2.014, 18.976], [6.397, 4.541, 18.741], [2.526, 5.738, 16.933], [4.192, 8.646, 18.538], [6.283, 6.039, 17.361], [4.371, 5.364, 17.638], [4.394, 0.706, 20.856], [9.541, 5.959, 16.453], [0.931, 3.039, 18.543], [4.393, 9.74, 22.253], [0.893, 0.707, 20.857], [0.893, 4.488, 22.244], [8.107, 3.475, 18.373], [4.396, 8.486, 20.67], [6.044, 1.025, 17.195], [7.892, 4.486, 22.242], [4.912, 7.749, 16.873], [2.643, 0.39, 22.674], [8.66, 5.151, 13.062], [5.072, 8.43, 14.371], [2.36, 9.711, 18.498], [2.645, 7.076, 21.151], [9.64, 3.194, 22.617], [0.728, 1.65, 17.017], [7.775, 4.722, 16.511], [4.341, 3.579, 18.622], [0.776, 8.396, 18.451], [9.646, 8.446, 22.627], [8.029, 8.496, 18.641], [7.914, 2.057, 16.989], [8.793, 0.162, 15.147], [7.894, 5.962, 20.858], [9.643, 1.825, 21.146], [2.584, 9.562, 15.085], [9.645, 7.077, 21.152], [2.645, 5.635, 22.671], [6.108, 7.554, 19.035], [9.582, 2.027, 19.009], [9.657, 7.26, 19.097], [2.759, 2.065, 18.933], [2.645, 3.195, 22.609], [0.889, 3.234, 20.66], [9.645, 0.39, 22.678], [2.644, 1.823, 21.14], [7.893, 3.234, 20.657], [9.442, 7.614, 15.249], [9.643, 5.635, 22.672], [0.895, 5.959, 20.858], [6.1, 0.636, 15.151], [0.894, 8.485, 20.67], [9.416, 0.574, 17.122], [0.894, 9.741, 22.253], [6.144, 7.077, 21.15], [6.142, 3.192, 22.611], [2.26, 0.251, 16.744], [2.304, 4.491, 18.564], [7.953, 7.175, 17.18], [4.395, 5.959, 20.853], [2.644, 8.447, 22.624], [2.579, 4.011, 15.894], [2.71, 7.285, 18.866], [0.31, 6.927, 13.08], [7.545, 5.736, 11.326], [4.246, 10.292, 14.036], [4.398, 10.364, 17.348], [0.202, 8.763, 14.27], [0.819, 6.831, 17.078], [9.914, 4.415, 17.973], [5.826, 5.996, 15.32], [7.14, 4.284, 14.329]]}, "structure_after_r2SCAN": {"cell_angstrom": [10.5, 10.5, 28.0], "elements": "Si O O O O O Si Si Si O O Si O O O O Si O Si O O Si Si O O O Si O O Si O O Si Si O Si O Si O O Si Si Si O O O O O Si O O O O O O O O O Si O O O Si O Si O Si O O O Si O Hf Hf Hf O O O O O O O O O O O O Hf Hf Hf O O Hf Hf Hf O Hf Hf O Hf Hf O O O O O Hf O O O Hf Hf O Hf O O O Hf O Hf O O O O O O O O Hf O O O O O O Hf Hf Hf O Hf O O O O O O O Yb Ce O Ce O O O Yb", "tags": "11100010111010010101100000010100011110001100100101010010101101101001010122221122211221111112112221212121112211112111221221111222221221212221112211111111111", "positions_angstrom": [[10.111, 5.183, 13.259], [9.032, 5.45, 9.925], [4.363, -0.097, 9.71], [1.648, 9.165, 5.7], [3.771, 7.743, 5.322], [7.476, 1.032, 5.963], [4.39, 3.704, 12.453], [8.667, 5.42, 8.376], [4.37, 6.681, 15.079], [7.064, 9.697, 17.458], [6.811, 3.892, 10.319], [5.131, 8.196, 6.109], [0.436, 10.374, 12.913], [7.151, 5.95, 8.256], [3.136, 3.356, 7.265], [6.97, 7.432, 12.099], [9.757, 3.975, 6.353], [5.641, 4.687, 12.64], [4.71, 3.02, 7.237], [4.742, 2.532, 11.401], [1.753, 4.037, 9.679], [0.182, 9.459, 6.316], [2.316, 7.725, 6.018], [6.136, 0.165, 7.985], [9.752, 8.157, 5.978], [8.655, 4.036, 7.542], [6.038, 0.501, 6.425], [2.46, 9.943, 11.467], [9.465, 2.635, 5.548], [1.64, 3.656, 11.292], [4.958, 1.707, 6.299], [1.26, 6.576, 5.599], [10.224, 6.617, 6.163], [3.73, 9.306, 10.673], [4.236, 2.999, 13.96], [5.86, 2.675, 10.198], [4.842, 9.168, 11.902], [5.891, 5.716, 7.267], [1.317, 1.88, 8.567], [0.708, 3.971, 7.07], [5.996, -0.003, 9.524], [3.425, 2.573, 15.281], [0.189, 0.71, 8.725], [9.818, 6.382, 7.735], [7.192, 9.997, 12.779], [0.458, 9.828, 7.892], [9.933, 0.17, 5.6], [6.624, 1.249, 10.294], [9.016, 1.282, 6.316], [1.626, 2.019, 11.578], [6.062, 6.858, 6.093], [0.132, 0.299, 10.286], [9.345, 1.273, 7.937], [4.539, 5.926, 8.159], [3.556, 7.85, 9.97], [2.402, 7.455, 7.628], [10.197, 4.797, 14.873], [9.585, 5.311, 5.425], [1.107, 0.469, 11.578], [2.966, 4.303, 12.0], [4.741, 8.423, 7.68], [2.895, 6.073, 15.037], [7.318, 0.439, 14.109], [5.104, 2.772, 8.781], [6.534, 8.89, 11.786], [5.697, 9.625, 5.602], [1.774, 3.389, 8.136], [0.415, 4.248, 12.184], [5.662, 4.224, 6.667], [4.544, 2.354, 16.5], [3.788, 7.325, 8.435], [6.719, 9.209, 10.193], [4.062, 3.982, 21.964], [7.562, 9.234, 21.982], [5.812, 1.318, 20.867], [7.562, 0.202, 20.59], [0.244, 9.296, 16.504], [7.371, 2.01, 13.856], [5.814, 7.94, 22.351], [4.063, 2.729, 20.379], [7.566, 7.984, 20.397], [9.344, 9.294, 18.485], [2.856, 1.061, 15.125], [5.81, 5.129, 22.397], [5.809, -0.117, 22.403], [5.628, 1.528, 18.751], [6.05, 4.066, 18.534], [2.212, 5.294, 16.748], [3.878, 8.184, 18.295], [5.947, 5.593, 17.18], [4.059, 4.889, 17.393], [4.062, 0.202, 20.582], [9.25, 5.675, 16.395], [0.615, 2.657, 18.289], [4.062, 9.236, 21.979], [0.562, 0.203, 20.583], [0.562, 3.983, 21.969], [7.793, 3.06, 18.148], [4.064, 7.982, 20.396], [5.749, 0.592, 16.957], [7.561, 3.982, 21.968], [4.526, 7.276, 16.633], [2.312, -0.114, 22.4], [8.495, 4.924, 13.032], [4.676, 7.901, 14.098], [2.082, 9.254, 18.338], [2.314, 6.572, 20.876], [9.309, 2.69, 22.342], [0.398, 1.278, 16.804], [7.517, 4.341, 16.398], [4.038, 3.126, 18.373], [0.47, 8.001, 18.236], [9.315, 7.942, 22.353], [7.69, 8.072, 18.386], [7.582, 1.646, 16.802], [8.566, -0.16, 15.03], [7.563, 5.457, 20.584], [9.311, 1.32, 20.871], [2.29, 9.117, 15.084], [9.314, 6.573, 20.877], [2.314, 5.131, 22.397], [5.778, 7.079, 18.789], [9.268, 1.574, 18.761], [9.313, 6.781, 18.784], [2.422, 1.544, 18.586], [2.313, 2.69, 22.335], [0.558, 2.73, 20.385], [9.313, -0.115, 22.404], [2.312, 1.319, 20.866], [7.562, 2.73, 20.382], [9.193, 7.336, 15.218], [9.312, 5.13, 22.397], [0.564, 5.455, 20.583], [5.85, 0.174, 14.913], [0.563, 7.981, 20.395], [9.121, 0.187, 17.004], [0.562, 9.237, 21.978], [5.813, 6.573, 20.876], [5.811, 2.688, 22.336], [1.976, -0.056, 16.701], [2.037, 4.039, 18.41], [7.551, 6.794, 16.921], [4.064, 5.455, 20.578], [2.312, 7.943, 22.349], [2.24, 3.495, 15.828], [2.413, 6.821, 18.639], [0.059, 6.741, 13.036], [7.469, 5.556, 11.258], [3.858, 9.801, 13.966], [4.12, 9.922, 17.138], [-0.156, 8.573, 14.157], [0.57, 6.458, 16.919], [9.622, 4.002, 17.819], [5.544, 5.546, 15.165], [6.951, 4.006, 14.198]]}, "run_times": ["melt and quench of 2 cells with the learned potential PET-MAD, 64 runs (155 atoms): 1,972 to 4,486 s each on 4 vCPUs (AMD EPYC, Intel Xeon).", "r²SCAN relaxation in VASP, 128 runs (155 atoms): 1,279 to 12,850 s each on 16 vCPUs (AMD EPYC, Intel Xeon).", "HSE06 single point in VASP, 4 runs (155 atoms): 1,274 to 2,523 s each on 16 vCPUs (AMD EPYC, Intel Xeon)."]}